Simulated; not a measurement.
{"formula": "In3GaF6", "space_group": "Fmmm", "property": "large polarons", "method": {"name": "r²SCAN, by Fröhlich's model and Feynman's solution of it, from the band masses, the Born charges and the vibrations at Γ", "program": "dft", "known_error": "In our tests on six simple semiconductors and halides, the electrons' coupling lay within 20% of the value that follows from measurements in five (listed by Devreese, arXiv:cond-mat/0004497) and was half of it in CuCl (whose measured phonon we took from memory), and holes, edges of d or f bands and compounds of Pb, Bi or Po weren't tested."}, "notes": ["Spin–orbit coupling is left out. Where an edge is made of the levels of In, other than s levels, it can change that carrier's mass severalfold, and the other values change with the mass.", "Masses are in electron masses, at the polar phonons' energy from each band edge, and α is the Fröhlich coupling. The model leaves out short-range forces, which can trap a carrier whatever its α.", "Here k is in the reciprocal vectors of the cell that is given.", "The remaining notes are on the crystal's structure and ground state.", "The gap of a halide in r²SCAN is typically 25 to 35% too narrow, by our tests."], "caution": "Some of these results are doubtful; see the notes after them.", "structure": {"cell": {"a": 7.45, "b": 8.954, "c": 10.651}, "sites": [["In", "4a", 0, 0, 0], ["In", "8f", 0.25, 0.25, 0.25], ["Ga", "4b", 0, 0, 0.5], ["F", "8h", 0, 0.2887, 0], ["F", "16n", 0.1813, 0, 0.3739]], "relaxed_in": "r²SCAN", "starting_structure": "a calculated one from the Alexandria database"}, "values": {"electron_frohlich_coupling": null, "electron_polaron_binding_meV": null, "electron_polaron_mass_m_e": null, "hole_frohlich_coupling": null, "hole_polaron_binding_meV": null, "hole_polaron_mass_m_e": null, "mean_longitudinal_polar_phonon_meV": null}, "ground_state": {"method": "r²SCAN", "program": "dft", "energy_above_hull_meV_per_atom": 96, "magnetic_order": "none"}, "notes_on_the_results": {"notes": ["A vibration at Γ is imaginary, at 61i cm⁻¹, so the crystal would distort. That vibration's kinetic energy is 45% F, 41% In and 13% Ga.", "ε∞ is 4.86. What follows is for the undistorted crystal, and leaves out any vibration that stays imaginary with the long wave's own field. By the others, 1/ε∞ − 1/ε₀, as a mean over directions, is 0.258. The longitudinal polar modes that screen most lie between 6 and 57 meV. One mean stands for them only roughly. Of all this, only ε∞ counts as a value.", "Electrons, at a point near k = (0, 0.27, 1): the conductivity mass is 0.36, and α uses ⟨√m⟩² = 0.52. Summed over the polar modes, α is 5.60, and with a mean phonon of 19 meV the length √(ħ/2mω) is 19.8 Å. The polaron is bound by 116 meV, and its mass is 13. With the band's anisotropy, the coupling is taken to add to the polaron's mass as α = 8.17 would in a round band. By direction and band, the masses run from about 0.14 to 2.1 or more, so one mass stands for them only roughly. The polaron's binding and mass are unsure, since so strongly coupled a carrier may well trap itself and hop, which a large polaron's model doesn't describe. Another valley at a point near k = (0, 1, 0.38), 0.06 eV further from the gap, is left out. None of these numbers for the electrons counts as a value, since the crystal would distort.", "Holes, at Γ: the conductivity mass is 0.80, and α uses ⟨√m⟩² = 1.1. Summed over the polar modes, α is 8.64, and with a mean phonon of 18 meV the length √(ħ/2mω) is 13.8 Å. The polaron is bound by 190 meV, and its mass is 320. With the band's anisotropy, the coupling is taken to add to the polaron's mass as α = 12.95 would in a round band. By direction and band, the masses run from about 0.36 to 12 or more, so one mass stands for them only roughly. The polaron's binding and mass are unsure, since so strongly coupled a carrier may well trap itself and hop, which a large polaron's model doesn't describe. At 0.59 Å⁻¹ from this edge the band is still within 0.01 eV of it, where even the heaviest fitted mass would put it 0.11 eV away. So the band is flatter along that way than the model takes it to be, or has another valley there, and these carriers' values are rough. Another valley at a point near k = (0.44, 0, 0), 0.11 eV further from the gap, is left out. None of these numbers for the holes counts as a value, since the crystal would distort.", "With so narrow a calculated gap, ε∞ and a light band's mass can be far off, and the polarons' values with them."]}, "run_times": {"this_property": ["r²SCAN DFPT Γ-point phonons, permittivity and Born charges with their ground state (10 atoms, 144 k-points, further k-points of its own for the field's response): 87 s on 16 vCPUs (Intel Xeon).", "r²SCAN single point with band energies, 9 runs (10 atoms, 4×4×4 k-mesh): from 4 s (bands at 1 k-point) to 12 s (bands at 99 k-points) on 4 vCPUs (AMD EPYC), summing to 55 s.", "Together these used 27 vCPU-minutes."]}}